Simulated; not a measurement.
{"formula": "Fe7C3", "space_group": "Pnma", "property": "relaxed structure and ground state", "method": {"name": "RPBE", "program": "dft", "in_general": "The crystal is relaxed with density functional theory in a plane-wave PAW code, using RPBE, a GGA functional, with spin. DFT starts from a learned potential's guess (PET-MAD or PET-OMat) where that lies near the starting structure, and from the starting structure too where the guess goes far. A few collinear magnetic orders are tried wherever a moment survives, and the relaxation keeps the starting symmetry unless such an order lowers it. All this is at 0 K, for perfectly ordered crystals, without zero-point energy, spin–orbit coupling, a Hubbard U or long-range dispersion forces."}, "structure": {"cell": {"a": 4.552, "b": 6.909, "c": 11.825}, "sites": [["Fe", "4c", 0.0845, 0.25, 0.1274], ["Fe", "4c", 0.2713, 0.25, 0.9128], ["Fe", "4c", 0.2934, 0.25, 0.6982], ["Fe", "8d", 0.0662, 0.0636, 0.3083], ["Fe", "8d", 0.248, 0.5673, 0.0153], ["C", "4c", 0.4713, 0.25, 0.0626], ["C", "8d", 0.0382, 0.0249, 0.8527]], "relaxed_in": "RPBE", "starting_structure": "a calculated one from the Materials Project", "before_relaxation": {"space_group": "Pnma", "cell": {"a": 4.517, "b": 6.857, "c": 11.762}, "sites": [["Fe", "4c", 0.077, 0.25, 0.1279], ["Fe", "4c", 0.2754, 0.25, 0.9123], ["Fe", "4c", 0.3022, 0.25, 0.6994], ["Fe", "8d", 0.058, 0.0637, 0.309], ["Fe", "8d", 0.2476, 0.5663, 0.0162], ["C", "4c", 0.4674, 0.25, 0.0613], ["C", "8d", 0.0436, 0.0261, 0.8521]]}}, "values": {"volume_Å3_per_atom": 9.3, "density_g_per_cm3": 7.63, "formation_energy_eV_per_atom": 0.103, "band_gap_eV": 0.0, "magnetic_order": "ferromagnetic", "net_spin_moment_μB_per_formula_unit": 12.55, "largest_atomic_spin_moment_μB": 1.96}, "notes_on_the_results": {"notes": ["Relaxed Fe₇C₃: space group Pnma, 40 atoms in the primitive cell, 9.30 Å³ per atom, 7.63 g/cm³", "Neighbours: Fe1 has 3 C (1 at 1.92 and 2 at 1.99 Å) and 11 Fe at 2.50 to 2.79 Å. Fe2 has 3 C (1 at 1.99 and 2 at 2.01 Å) and 12 Fe at 2.51 to 2.81 Å. Fe3 has 2 C at 2.01 Å (102° apart) and 11 Fe at 2.51 to 2.72 Å [2 more C at 2.67 Å]. Fe4 has 3 C (1 at 1.97, 1 at 2.04 and 1 at 2.05 Å) and 11 Fe at 2.50 to 2.79 Å. Fe5 has 4 C at 2.02 to 2.48 Å and 11 Fe at 2.47 to 2.81 Å. C1 has 8 Fe (6 at 1.92 to 2.04 and 2 at 2.48 Å). C2 has 7 Fe at 1.97 to 2.24 Å.", "Formation energy: 0.103 eV per atom, from ferromagnetic bcc Fe (space group Im-3m) and graphite (space group P6_3/mmc).", "Magnetism: ferromagnetic, with a net moment of 12.55 μB per formula unit (μ₀M = 1.573 T). The moments within atomic spheres, whose radii are about 0.4 of each atom's shortest bond and so grow with it, are Fe1 1.44, Fe2 1.79, Fe3 1.85, Fe4 1.71, Fe5 1.96, C1 −0.11, C2 −0.12 μB.", "This is the lowest state found from 38 collinear starts. On the structure relaxed from parallel spins, rougher runs with fewer k-points give the states these energies in meV per Fe, by the share of pairs that are opposed: parallel, 0; none of Fe5–Fe5 at 2.47 Å, all of Fe1–Fe4 at 2.50 Å, none of Fe3–Fe5 at 2.51 Å and half of Fe2–Fe3 at 2.54 Å, +43; none of Fe5–Fe5 at 2.47 Å, all of Fe1–Fe4 at 2.50 Å, all of Fe3–Fe5 at 2.51 Å and half of Fe2–Fe3 at 2.54 Å, +58; all of Fe5–Fe5 at 2.47 Å, none of Fe1–Fe4 at 2.50 Å, none of Fe3–Fe5 at 2.51 Å and none of Fe2–Fe3 at 2.54 Å, +59. With each relaxed and with the full k-points, the best other state lies 37 meV per Fe higher. The list leaves out further states, from +74 up.", "Band gap (RPBE): none, so it is a metal. The density of states at the Fermi level, averaged over about 0.1 eV, is 0.74 per eV per atom. Its spin polarisation is 44%, in favour of the minority spin."]}, "run_times": {"this_calculation": ["The learned potential PET-OMat, first guess at the structure, which DFT may not use (40 atoms): 9 s on 4 vCPUs (AMD EPYC).", "RPBE single point (40 atoms, 30 k-points, spin-polarised): 45 s on 4 vCPUs (AMD EPYC).", "RPBE single point, 23 runs: from 11 s (40 atoms, 108 k-points, light settings) to 3.1 min (40 atoms, 240 k-points, spin-polarised) on 16 vCPUs, summing to 19 min.", "RPBE relaxation, 2 runs (40 atoms, spin-polarised): 78 s (126 k-points, 7 steps) and 78 s (96 k-points, 6 steps) on 16 vCPUs (AMD EPYC).", "RPBE single point, with its SCF unconverged, 12 runs (spin-polarised, light settings): from 2.8 min (40 atoms, 80 k-points) to 22 min (80 atoms, 48 k-points) on 16 vCPUs (AMD EPYC), summing to 67 min.", "RPBE single point, 17 runs (spin-polarised, light settings): from 2.9 min (40 atoms, 108 k-points) to 21 min (80 atoms, 48 k-points) on 32 vCPUs, summing to 2.1 h.", "RPBE single point, 3 runs (40 atoms, 108 k-points, spin-polarised, light settings): 63 s to 4.8 min each on 16 vCPUs (AMD EPYC), summing to 10 min.", "RPBE relaxation, with its SCF unconverged (40 atoms, 96 k-points, spin-polarised, 3 steps): 17 min on 16 vCPUs (AMD EPYC).", "RPBE relaxation (40 atoms, 96 k-points, spin-polarised, 13 steps): 1.9 h on 32 vCPUs (Intel Xeon).", "RPBE single point with band energies (40 atoms, 240 k-points, bands at 130 k-points, spin-polarised): 2.0 min on 16 vCPUs (AMD EPYC).", "Together these used 159 vCPU-hours."]}}